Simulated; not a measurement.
{"formula": "KWO(P2O7)", "space_group": "P2_1/c", "property": "Bader charges", "method": {"name": "r²SCAN+U (U = 3 eV on W), with Bader's analysis of the density", "program": "our DFT code", "known_error": "In our tests on over 100 crystals, our DFT code's and VASP's mean charges of an element differed by 0.01 e in the median, and by about 0.3 e at most, in perchlorates, where our DFT code's match a calculation with all the electrons."}, "notes": ["Sites are numbered by element in the order of the structure's list, and are given only where an element's atoms differ by 0.05 e or more.", "A Bader charge is not an oxidation state: in a salt it's usually smaller, and in an alloy it also counts how the atoms share the space.", "Our own script averages the atoms' charges, and gives any maximum of the density on a bond between two like atoms of a non-metal or metalloid to those atoms.", "The values leave out spin–orbit coupling.", "The remaining notes are on the crystal's structure and ground state.", "The gap in r²SCAN+U may be too narrow, but a U on Mo or W can also open a gap in a crystal that is really a metal.", "The magnetic orders were compared without spin–orbit coupling, which is strong on W, and can change which is lowest.", "r²SCAN+U can choose the wrong magnetic order, or give one to a crystal that really has none.", "A U can give moments to a compound with one d electron that really has none, as it does the metal SrVO₃, and VO₂, whose ions really pair."], "caution": "The crystal's structure or ground state is in some doubt; see the notes after the results.", "structure": {"cell": {"a": 5.063, "b": 11.814, "c": 12.566, "beta": 112.68}, "sites": [["K", "4e", 0.1765, 0.1299, 0.4491], ["W", "4e", 0.4068, 0.1179, 0.1676], ["P", "4e", 0.1126, 0.0655, 0.867], ["P", "4e", 0.1155, 0.6942, 0.849], ["O", "4e", 0.0435, 0.2107, 0.118], ["O", "4e", 0.0691, 0.1758, 0.7877], ["O", "4e", 0.1416, 0.5881, 0.9147], ["O", "4e", 0.1854, 0.5298, 0.6427], ["O", "4e", 0.2445, 0.5261, 0.3186], ["O", "4e", 0.2994, 0.1073, 0.985], ["O", "4e", 0.4074, 0.7374, 0.8549], ["O", "4e", 0.497, 0.1285, 0.3127]], "relaxed_in": "r²SCAN+U (U = 3 eV on W)", "starting_structure": "a measured one from the Crystallography Open Database"}, "values": {"mean_charges_e": {"K": 0.91, "W": 2.92, "P": 3.89, "O": -1.45}, "charges_of_unlike_sites_e": {"O1": -1.5, "O2": -1.6, "O3": -1.56, "O4": -1.49, "O5": -1.5, "O6": -1.53, "O7": -1.49, "O8": -0.95}, "mean_basin_volumes_Å3": {"K": 20.4, "W": 10.2, "P": 2.8, "O": 16.5}}, "ground_state": {"method": "r²SCAN+U", "program": "our DFT code", "energy_above_hull_meV_per_atom": 0, "magnetic_order": "ferromagnetic", "kind_of_order_is_decided_in_this_method": false}, "notes_on_the_results": {"notes": ["The basins leave out 3% of the cell, where the density is under 0.001 electrons per bohr³.", "The remaining notes are on the crystal's structure and ground state.", "The magnetic order is undecided, since the lowest states are too close to rank with confidence.", "The gap depends on the order: in r²SCAN+U and on the same k-points, another state, with opposed spins and no net moment, has a gap that is 0.05 eV wider."]}, "run_times": {"this_property": ["Our DFT code, r²SCAN+U single point with Bader charges (48 atoms, 72 k-points, spin-polarised): 1.9 min on 16 vCPUs (AMD EPYC)."]}}